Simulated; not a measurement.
{"formula": "Ti2NiPtAl2", "space_group": "P-6m2", "property": "electric field gradients and quadrupole couplings", "method": {"name": "r²SCAN", "program": "our DFT code", "known_error": "These runs use our DFT code's usual PAW data, as the ground state did."}, "notes": ["The gradients are for atoms at rest. Vzz is the tensor's principal value of largest size. A coupling is the size of eQVzz/h, for the isotope's tabulated quadrupole moment Q (Stone, IAEA, INDC(NDS)-0833, 2021). A site's number counts its element's sites in the structure's order.", "Spin–orbit coupling is left out, which can move the gradients at and beside Pt. In our tests it moved some heavy elements' by next to nothing, and Bi's in Bi₂Se₃ by over half.", "At Ti, Ni, Al1 and Al2, a coarser mesh of k-points may change the gradient by up to a quarter, or by 0.04 × 10²¹ V/m² where it is small.", "We haven't compared a gradient at Pt with measurement, so the known error doesn't cover it.", "The gradients are those of the magnetic state, whose order, uneven filling of the orbitals or slight distortion can give a site a gradient or an asymmetry that the structure's symmetry forbids. Where it makes a site's atoms differ, the largest is given. An NQR line leaves out the hyperfine field of that order, which would split it.", "The remaining notes are on the crystal's structure and ground state.", "r²SCAN can give a metal moments that are too large, or that the real one lacks, and can choose the wrong order."], "structure": {"cell": {"a": 4.321, "c": 5.436}, "sites": [["Ti", "2g", 0, 0, 0.2395], ["Ni", "1c", "1/3", "2/3", 0], ["Pt", "1f", "2/3", "1/3", 0.5], ["Al", "1d", "1/3", "2/3", 0.5], ["Al", "1e", "2/3", "1/3", 0]], "relaxed_in": "r²SCAN", "starting_structure": "a calculated one from the Open Quantum Materials Database"}, "values": {"sites": {"Ti": {"Vzz_1e21_V_per_m2": -3.82, "asymmetry": 0.01, "isotope": "49Ti", "quadrupole_coupling_size_MHz": 22.8, "highest_NQR_line_MHz": 4.89}, "Ni": {"Vzz_1e21_V_per_m2": 1.73, "asymmetry": 0.01, "isotope": "61Ni", "quadrupole_coupling_size_MHz": 6.79, "highest_NQR_line_MHz": 3.39}, "Pt": {"Vzz_1e21_V_per_m2": 23.2, "asymmetry": 0.01, "Vzz_axis": "along c (towards a neighbouring Al)"}, "Al1": {"Vzz_1e21_V_per_m2": 3.43, "asymmetry": 0.0, "isotope": "27Al", "quadrupole_coupling_size_MHz": 12.1, "highest_NQR_line_MHz": 3.64}, "Al2": {"Vzz_1e21_V_per_m2": 2.83, "asymmetry": 0.01, "isotope": "27Al", "quadrupole_coupling_size_MHz": 10.0, "highest_NQR_line_MHz": 3.0}}}, "ground_state": {"method": "r²SCAN", "program": "our DFT code", "energy_above_hull_meV_per_atom": 52, "magnetic_order": "antiferromagnetic"}, "notes_on_the_results": {"notes": ["By Löwdin's projections in our DFT code, Pt's d orbitals hold 8.98 electrons, and dxy + dx²−y² − (dxz + dyz)/2 − dz² is −0.04, with z along the axis of Vzz. These counts move charge from anions to cations, so they compare only between sites with like neighbours, and to about 0.03 electron. A positive imbalance makes Vzz more positive, but uneven p orbitals, which aren't counted, often outweigh it.", "The gradient at Pt is what is left of large parts that cancel.", "The gradient at Ni is less sure than the known error says. In our repeats of gradients over 0.3 × 10²¹ V/m² that passed our other checks, our DFT code's and VASP's sizes differed by over a quarter at 17 of 48 sites of Ni, against 4% of the sites of most other elements."]}, "run_times": {"this_property": ["Our DFT code, r²SCAN single point with electric field gradients (24 atoms, 600 k-points, spin-polarised): 6.7 min on 16 vCPUs (Intel Xeon).", "Our DFT code, r²SCAN single point with electric field gradients on a coarser k-mesh as a check (24 atoms, 288 k-points, spin-polarised): 1.9 min on 16 vCPUs (Intel Xeon).", "Our DFT code, r²SCAN single point (24 atoms, 360 k-points, spin-polarised): 2.0 min on 16 vCPUs (AMD EPYC).", "Together these used 2.8 vCPU-hours."]}}